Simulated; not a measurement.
{"formula": "Cu2HfTe2S", "space_group": "C2/m", "property": "band gap", "method": {"name": "HSE06, without phonons or spin–orbit coupling, but for the values that name the coupling", "program": "dft", "known_error": "In our tests on nine compounds of Cu with an early transition metal, HSE06 was usually too wide, by 0.3 eV on average, and in two such oxides of Ag it was within 0.25."}, "notes": ["HSE06's band edges were sought on its k-mesh, at points where the ground state's bands lie at or near their edges, and where its own levels pointed to a narrower gap. So a place that symmetry doesn't fix is usually taken from those bands, and is only rough.", "The change that spin–orbit coupling makes to the gap is from HSE06 made self-consistent with it.", "Coordinates of k are in the reciprocal axes of the conventional cell."], "structure": {"cell": {"a": 20.422, "b": 3.977, "c": 7.238, "beta": 103.85}, "sites": [["Cu", "4i", 0.0536, 0, 0.1445], ["Cu", "4i", 0.2872, 0, 0.5806], ["Hf", "4i", 0.3565, 0, 0.9692], ["Te", "4i", 0.0689, 0, 0.7899], ["Te", "4i", 0.2511, 0, 0.2164], ["S", "4i", 0.403, 0, 0.6972]], "relaxed_in": "r²SCAN", "starting_structure": "a calculated one from the Open Quantum Materials Database"}, "values": {"band_gap_eV": 0.4, "gap_type": "indirect", "valence_top_at": "Γ", "conduction_bottom_at": "zone-boundary point k = (0, 0, 0.5)", "least_direct_gap_eV": 0.75, "least_direct_gap_at": "near k = (0.61, 0, −0.02)", "band_gap_with_spin_orbit_eV": 0.31, "least_direct_gap_with_spin_orbit_eV": 0.67}, "ground_state": {"method": "r²SCAN", "program": "dft", "energy_above_hull_meV_per_atom": 53, "band_gap_eV": 0.05, "band_gap_with_spin_orbit_eV": 0.0, "magnetic_order": "none"}, "run_times": {"this_property": ["HSE06 single point with band energies, 9 runs (12 atoms): from 20 s (25 k-points, bands at 5 k-points) to 59 s (80 k-points, bands at 10 k-points) on 16 vCPUs (AMD EPYC), summing to 5.6 min.", "HSE06 single point, 3 runs (12 atoms): from 16 s (25 k-points) to 39 s (80 k-points) on 16 vCPUs (AMD EPYC), summing to 80 s.", "HSE06+SOC single point with band energies, 3 runs (12 atoms, 36 k-points): from 2.3 min (bands at 2 k-points) to 3.3 min (bands at 11 k-points) on 32 vCPUs (AMD EPYC), summing to 9.0 min.", "Together these used 6.6 vCPU-hours."]}}